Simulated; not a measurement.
{"formula": "SrPb2OsO6", "space_group": "P2_1/c", "property": "Mössbauer parameters", "of": {"nucleus": "189Os"}, "method": {"name": "r²SCAN", "program": "dft", "known_error": "These runs use the DFT code's usual PAW data, as the ground state did."}, "notes": ["The parameters are for atoms at rest. Velocities are for the γ ray of 36.2 keV. The coupling is eQVzz, for the ground level's tabulated quadrupole moment Q of +860 mb (Stone, IAEA, INDC(NDS)-0833, 2021).", "The hyperfine field rests on the calculated magnetic order, leaves out its orbital and dipolar parts, which can be as large, and isn't given as a value. It has hardly been tested at this nucleus, and may be several times off.", "The isomer shift is against a source of ¹⁸⁹Ir, from the density at the nucleus by a straight line that is fitted to the measured shifts of 5 sites. So few sites, none of them in an alloy, make the known error itself unsure, and three of them are complex ions, which we calculated in salts of our own choice. We haven't compared this nucleus's calculated couplings with measured ones.", "Spin–orbit coupling is left out, which can move the gradients at and beside Pb and Os. In our tests it moved some heavy elements' by next to nothing, and Bi's in Bi₂Se₃ by over half.", "The gradients are those of the magnetic state, whose order, uneven filling of the orbitals or slight distortion can give a site a gradient or an asymmetry that the structure's symmetry forbids.", "The gradient at Os depends on how its open d shell is filled, which spin–orbit coupling, left out here, can change. In our tests on four salts of Fe with nearly degenerate d orbitals, the splittings were mostly 1.6 to 3 times too large.", "The remaining notes are on the crystal's structure and ground state.", "Without a U, r²SCAN can turn an insulating oxide or halide with moments into a metal.", "The magnetic orders were compared without spin–orbit coupling, which is strong on Os, and can change which is lowest.", "r²SCAN can give a metal moments that are too large, or that the real one lacks, and can choose the wrong order."], "values": {"sites": {"Os": {"isomer_shift_mm_per_s": -0.8, "quadrupole_coupling_mm_per_s": -5.5, "Vzz_1e21_V_per_m2": -7.72, "asymmetry": 0.65, "Vzz_axis": "towards a neighbouring O", "contact_hyperfine_field_T": null}}}, "structure": {"cell": {"a": 5.606, "b": 6.364, "c": 10.115, "beta": 123.24}, "sites": [["Sr", "2a", 0, 0, 0], ["Pb", "4e", 0.2188, 0.0514, 0.7234], ["Os", "2d", 0.5, 0, 0.5], ["O", "4e", 0.1861, 0.1583, 0.4831], ["O", "4e", 0.2574, 0.7394, 0.9313], ["O", "4e", 0.3699, 0.0659, 0.2833]], "relaxed_in": "r²SCAN", "starting_structure": "a calculated one from the Alexandria database"}, "ground_state": {"method": "r²SCAN", "program": "dft", "energy_above_hull_meV_per_atom": 29, "magnetic_order": "ferromagnetic"}, "notes_on_the_results": {"notes": ["At Os the calculation gives a contact hyperfine field of −75.3 T, counted as positive along the crystal's net spin moment.", "By Löwdin's projections in the DFT code, Os's d orbitals hold 5.61 electrons, and dxy + dx²−y² − (dxz + dyz)/2 − dz² is +0.09, with z along the axis of Vzz. These counts move charge from anions to cations, so they compare only between sites with like neighbours, and to about 0.03 electron. A positive imbalance makes Vzz more positive, but uneven p orbitals, which aren't counted, often outweigh it."]}, "run_times": {"this_property": ["r²SCAN single point with electric field gradients (20 atoms, 600 k-points, spin-polarised): 2.4 min on 16 vCPUs (Intel Xeon).", "r²SCAN single point with electric field gradients on a coarser k-mesh as a check (20 atoms, 288 k-points, spin-polarised): 66 s on 16 vCPUs (Intel Xeon).", "r²SCAN single point (20 atoms, 384 k-points, spin-polarised): 2.9 min on 16 vCPUs (Intel Xeon).", "Together these used 1.7 vCPU-hours."]}}